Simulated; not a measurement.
{"formula": "InSbSe", "space_group": "Cm", "property": "band gap", "method": {"name": "HSE06, without phonons or spin–orbit coupling, but for the values that name the coupling", "program": "dft", "known_error": "In our tests on 150 semiconductors to which it gave 1 to 4 eV, HSE06 missed the measured gap by 0.3 eV on average, and was up to about 1 eV too narrow in ionic ones."}, "notes": ["HSE06's band edges were sought on its k-mesh, at points where the ground state's bands lie at or near their edges, and where its own levels pointed to a narrower gap. So a place that symmetry doesn't fix is usually taken from those bands, and is only rough.", "The change that spin–orbit coupling makes to the gap is from HSE06 made self-consistent with it.", "In our tests on 16 gaps under 4 eV, HSE06 with the coupling was 0.2 eV narrower than measured on average, and it can be 1 eV narrower in an ionic crystal.", "Coordinates of k are in the reciprocal axes of the conventional cell."], "structure": {"cell": {"a": 15.952, "b": 4.063, "c": 6.801, "beta": 114.14}, "sites": [["In", "2a", 0, 0, 0], ["In", "2a", 0.4903, 0, 0.4518], ["Sb", "2a", 0.1882, 0, 0.2714], ["Sb", "2a", 0.6816, 0, 0.5589], ["Se", "2a", 0.4206, 0, 0.7426], ["Se", "2a", 0.8943, 0, 0.2162]], "relaxed_in": "r²SCAN+rVV10", "starting_structure": "a calculated one from the Alexandria database"}, "values": {"band_gap_eV": 1.51, "gap_type": "indirect", "valence_top_at": "near k = (0.42, 0, −0.41)", "conduction_bottom_at": "Γ", "least_direct_gap_eV": 1.95, "least_direct_gap_at": "near k = (0.07, 0, −0.08)", "band_gap_with_spin_orbit_eV": 1.44, "least_direct_gap_with_spin_orbit_eV": 1.84}, "ground_state": {"method": "r²SCAN+rVV10", "program": "dft", "energy_above_hull_meV_per_atom": 29, "band_gap_eV": 1.21, "band_gap_with_spin_orbit_eV": 1.16, "magnetic_order": "none"}, "run_times": {"this_property": ["HSE06 single point with band energies, 2 runs (6 atoms): 13 s (20 k-points, bands at 2 k-points) and 34 s (80 k-points, bands at 6 k-points) on 16 vCPUs (AMD EPYC).", "HSE06+SOC single point with band energies (6 atoms, 20 k-points, bands at 2 k-points): 79 s on 16 vCPUs (AMD EPYC).", "Together these used 34 vCPU-minutes."]}}